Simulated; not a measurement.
{"material": "Fe₃Sn on AlN(0001)", "family": "contacts to nitride semiconductors", "design": {"semiconductor": "AlN", "face": "(0001)", "contact": "Fe3Sn"}, "name": "Fe₃Sn on AlN(0001)", "semiconductor": "AlN", "semiconductor_face": "(0001)", "contact": "Fe3Sn", "contact_structure": "relaxed from COD 1538363", "contact_space_group": "P6_3/mmc", "spin": "collinear, started from parallel moments", "terminating_element": null, "segregated_element": null, "method": "Periodic cells of alternating semiconductor and contact, each with two interfaces and its own orientation of the contact, which takes the strain. The learned potential PET-MAD chose each cell's endings and arrangement. Our DFT code then relaxed all but the semiconductor's middle in r²SCAN (PAW, 480 eV). That build's own runs of the bulk crystals set its energies and levels against tables of the crystals' lattices, energies of formation and HSE06 band edges. Those tables and the comparison with measurements were made beforehand, with older builds of our DFT code. A barrier joins r²SCAN's Fermi level to the bulk's HSE06 band edges through the electrostatic potential in that middle, with spin–orbit coupling in the valence edge. It is the named face's, and the interface energy is the mean of that face's and the opposite one's. The interface energy is against the bulk semiconductor and the strained contact, whose strain energy is r²SCAN's, at the chemical potentials given, which are in the middle of any range that is left free, and against the pure element for any added atoms. What any stress in that crystal adds to their difference is taken out. The comparison with measurements doesn't test that strain energy. The interface energy with no reservoir has each cell at the potentials that favour it least, of those that the two crystals allow. A relaxation has settled once its forces are under 0.12 eV/Å and the next step promises under 0.03 eV, or once they are under 0.35 eV/Å and two steps have gained under 0.03 eV.", "check_against_measurements": {"summary": "This method failed its comparison with measurements on such contacts. Against published electron barriers of 13 contacts on GaN and AlN, it was 1.16 eV off (root mean square), though studies of n-type and p-type layers differ by more than that among themselves. Within one study, the difference between two contacts was 1.00 eV off, which is worse than the 0.42 eV of predicting none. AlGaN₂, BN, most compounds and interface energies are unchecked. That comparison came before the search was made to favour stoichiometric faces, and a rerun of most of its cases was still worse than predicting none. The calculated gaps of GaN and AlN are 3.15 and 5.61 eV, against a measured 3.43 (Liu et al., MRS Proceedings) and 6.02 (Physical Review B 82, 075208, 2010). So these values are this method's, and aren't known to be a real contact's.", "properties": {}}, "notes": ["with one cell, the barrier is that of the arrangement found, and another search could give a different one", "on this polar face the barrier is rough, as the potential's slope in the semiconductor's middle is followed in a straight line to the face", "every interface is clean and at 0 K; the search lets the outer 3 to 4 Å of each crystal mix, which for a reactive metal can take up most or all of the contact, as that may be only 11 Å thick", "the search is short and can miss the lowest arrangement, and the barriers have no image lowering or band bending", "the k-mesh is shifted to leave out the zone's centre, so states at a band's very edge aren't sampled; a negative barrier means that the Fermi level lies in the band, and its size is rough", "VASP supplied the band edges' small steps from the k-mesh to the true extrema, and the spin–orbit shift", "in choosing the cells, any more or less N than a stoichiometric face has was priced at whichever end of the semiconductor's range of chemical potentials favours it least", "the search could add or remove outer atoms, so the element that meets the contact needn't be the one that usually ends this face"], "electron_barrier_eV": 2.53, "hole_barrier_eV": 3.07, "hse06_band_gap_eV": 5.61, "interface_energy_J_per_m2": 2.12, "interface_energy_with_no_reservoir_J_per_m2": 2.12, "values_are": "means over the cells", "cells_without_a_result": 0, "barrier_standard_error_eV": 0.27, "barrier_standard_error_is": "from the 0.27 eV by which such a contact's cells usually scatter", "chemical_potentials_against_the_elements_eV": {"Al": -1.63, "N": -1.63, "Fe": 0.03, "Sn": 0.03}, "cells": [{"contact_face": "(0001)", "contact_strains_percent": [-1.9, -1.9], "area_angstrom2": 25.1, "formula": "Al27Fe23N27Sn8", "electron_barrier_eV": 2.53, "hole_barrier_eV": 3.07, "interface_energy_J_per_m2": 2.12, "rough_electron_barrier_at_the_opposite_face_eV": 2.84, "k_mesh": [6, 6, 1], "largest_force_eV_per_angstrom": 0.1, "relaxation_settled": true, "thickest_mixed_layer_angstrom": 0.0, "contact_atoms": 31, "contact_atoms_over_3.6_angstrom_from_the_semiconductors": 24, "structure_from_the_learned_potential": {"lattice_angstrom": [[-0.0, 5.38, 0.0], [-4.659, -2.69, 0.0], [1.755, -1.191, 38.914]], "species": ["Fe", "Fe", "Sn", "Fe", "Sn", "Fe", "Fe", "N", "N", "N", "Al", "Al", "Al", "N", "N", "N", "Al", "Al", "Al", "N", "N", "N", "Al", "Al", "Al", "N", "N", "N", "Al", "Al", "Al", "N", "N", "N", "Al", "Al", "Al", "N", "N", "N", "Al", "Al", "Al", "N", "N", "N", "Al", "Al", "Al", "N", "N", "N", "Al", "Al", "Al", "N", "N", "N", "Al", "Al", "Al", "Fe", "Fe", "Fe", "Sn", "Sn", "Fe", "Fe", "Fe", "Sn", "Fe", "Fe", "Fe", "Fe", "Fe", "Sn", "Fe", "Sn", "Fe", "Fe", "Fe", "Fe", "Fe", "Sn", "Fe"], "cartesian_positions_angstrom": [[-1.326, 4.236, -14.214], [-1.589, 1.102, -14.132], [-3.975, -0.363, -14.118], [-3.799, 2.348, -14.06], [-1.939, 2.765, -12.221], [-0.404, 0.006, -12.21], [-2.523, 0.013, -12.099], [-4.649, 2.683, -10.308], [-3.091, 0.001, -10.276], [-1.567, 2.681, -10.15], [-4.635, -0.914, -9.702], [-3.138, 1.769, -9.643], [-1.538, -0.879, -9.648], [-4.651, -0.902, -7.796], [-3.119, 1.788, -7.764], [-1.548, -0.89, -7.764], [-1.55, 2.685, -7.186], [-3.109, -0.005, -7.165], [-0.001, 0.005, -7.159], [-3.108, -0.003, -5.274], [-0.0, 0.002, -5.27], [-1.552, 2.688, -5.287], [-0.002, 1.794, -4.675], [-1.554, 4.48, -4.679], [-3.104, 1.793, -4.679], [-0.0, 1.793, -2.781], [-1.553, 4.483, -2.781], [-3.106, 1.793, -2.781], [-3.106, 0.0, -2.193], [0.0, 0.0, -2.193], [-1.553, 2.69, -2.193], [-3.106, 0.0, -0.294], [0.0, 0.0, -0.294], [-1.553, 2.69, -0.294], [-0.0, 1.793, 0.294], [-1.553, 4.483, 0.294], [-3.106, 1.793, 0.294], [-0.0, 1.793, 2.193], [-1.553, 4.483, 2.193], [-3.106, 1.793, 2.193], [-3.106, 0.0, 2.781], [0.0, 0.0, 2.781], [-1.553, 2.69, 2.781], [-3.104, -0.001, 4.696], [-0.002, -0.002, 4.682], [-1.555, 2.693, 4.692], [-0.003, 1.788, 5.254], [-1.547, 4.486, 5.27], [-3.11, 1.797, 5.259], [-0.007, 1.783, 7.164], [-3.116, 1.8, 7.173], [-1.539, 4.489, 7.201], [-3.122, 0.002, 7.714], [-4.644, -2.676, 7.761], [-1.555, 2.678, 7.734], [-3.128, -0.018, 9.609], [-1.567, 2.686, 9.641], [-4.632, 2.714, 9.775], [-1.563, -0.878, 10.122], [-3.082, 1.728, 10.297], [-0.028, 1.85, 10.36], [-0.055, 5.234, 12.181], [-2.123, 1.055, 12.556], [-4.182, 0.275, 12.633], [-2.263, 3.669, 12.666], [-0.404, 1.329, 14.522], [-0.523, 4.041, 14.558], [-3.05, 2.147, 14.649], [-2.748, -0.109, 14.632], [-2.178, 3.698, 16.624], [-1.993, 1.066, 16.625], [-4.58, 2.545, 16.653], [-4.191, 0.252, 16.578], [-2.636, -0.048, 18.65], [-0.568, 4.145, 18.67], [-0.359, 1.507, 18.657], [-3.048, 2.224, 18.68], [-2.194, 3.731, 20.712], [-1.983, 1.08, 20.685], [-4.57, 2.581, 20.703], [-4.165, 0.31, 20.699], [-2.697, -0.006, 22.73], [-0.57, 4.156, 22.74], [-0.401, 1.482, 22.747], [-3.02, 2.246, 22.749]]}, "structure_relaxed_in_r2scan": {"lattice_angstrom": [[0.0, 5.38, 0.0], [-4.659, -2.69, 0.0], [1.815, -0.741, 40.483]], "species": ["Fe", "Fe", "Sn", "Fe", "Sn", "Fe", "Fe", "N", "N", "N", "Al", "Al", "Al", "N", "N", "N", "Al", "Al", "Al", "N", "N", "N", "Al", "Al", "Al", "N", "N", "N", "Al", "Al", "Al", "N", "N", "N", "Al", "Al", "Al", "N", "N", "N", "Al", "Al", "Al", "N", "N", "N", "Al", "Al", "Al", "N", "N", "N", "Al", "Al", "Al", "N", "N", "N", "Al", "Al", "Al", "Fe", "Fe", "Fe", "Sn", "Sn", "Fe", "Fe", "Fe", "Sn", "Fe", "Fe", "Fe", "Fe", "Fe", "Sn", "Fe", "Sn", "Fe", "Fe", "Fe", "Fe", "Fe", "Sn", "Fe"], "cartesian_positions_angstrom": [[-1.361, 3.946, -14.578], [-1.462, 0.931, -14.264], [-3.867, -0.355, -14.476], [-3.773, 2.347, -14.317], [-1.834, 2.737, -12.31], [-0.244, 0.034, -12.186], [-2.695, 0.041, -12.176], [-4.655, 2.688, -10.23], [-3.094, 0.003, -10.258], [-1.565, 2.69, -10.172], [-4.64, -0.9, -9.687], [-3.128, 1.779, -9.648], [-1.548, -0.878, -9.651], [-4.652, -0.896, -7.77], [-3.109, 1.791, -7.75], [-1.556, -0.896, -7.751], [-1.549, 2.687, -7.177], [-3.108, -0.0, -7.166], [-0.002, 0.003, -7.172], [-3.108, -0.005, -5.267], [0.004, 0.004, -5.269], [-1.555, 2.691, -5.272], [-0.004, 1.795, -4.68], [-1.55, 4.484, -4.684], [-3.105, 1.79, -4.684], [0.0, 1.793, -2.781], [-1.553, 4.483, -2.781], [-3.106, 1.793, -2.781], [-3.106, 0.0, -2.193], [0.0, 0.0, -2.193], [-1.553, 2.69, -2.193], [-3.106, 0.0, -0.294], [0.0, 0.0, -0.294], [-1.553, 2.69, -0.294], [0.0, 1.793, 0.294], [-1.553, 4.483, 0.294], [-3.106, 1.793, 0.294], [0.0, 1.793, 2.193], [-1.553, 4.483, 2.193], [-3.106, 1.793, 2.193], [-3.106, 0.0, 2.781], [0.0, 0.0, 2.781], [-1.553, 2.69, 2.781], [-3.107, -0.004, 4.684], [-0.011, -0.003, 4.683], [-1.561, 2.686, 4.684], [-0.006, 1.791, 5.265], [-1.56, 4.477, 5.281], [-3.116, 1.79, 5.267], [-0.018, 1.784, 7.162], [-3.118, 1.784, 7.164], [-1.566, 4.48, 7.198], [-3.14, -0.002, 7.762], [-4.655, -2.688, 7.763], [-1.568, 2.667, 7.763], [-3.147, -0.008, 9.664], [-1.576, 2.663, 9.665], [-4.661, 2.692, 9.672], [-1.565, -0.901, 10.128], [-3.131, 1.771, 10.355], [-0.034, 1.783, 10.369], [0.33, 5.47, 12.759], [-2.17, 1.553, 12.898], [-4.339, 0.235, 12.898], [-2.058, 4.22, 12.827], [-0.503, 1.443, 15.049], [-0.359, 4.143, 15.021], [-2.892, 2.69, 15.037], [-2.893, 0.207, 15.093], [-2.038, 4.123, 17.263], [-2.18, 1.441, 17.259], [-4.302, 2.66, 17.238], [-4.319, 0.186, 17.247], [-2.902, 0.203, 19.438], [-0.347, 4.112, 19.438], [-0.499, 1.418, 19.452], [-2.885, 2.67, 19.471], [-2.046, 4.139, 21.646], [-2.172, 1.463, 21.665], [-4.295, 2.685, 21.677], [-4.31, 0.216, 21.622], [-2.869, 0.25, 23.78], [-0.386, 4.187, 23.805], [-0.474, 1.496, 23.893], [-2.909, 2.679, 23.966]]}}], "notes_on_the_results": {"notes": ["the learned potential has this contact's own cell up to 5% from r²SCAN's, so its choice of cells is less sure", "the learned potential has no spin; in r²SCAN the moments were started parallel, and some may have turned over; no other start was tried, though another order may lie lower, and the real crystal may be antiferromagnetic or nonmagnetic"]}, "run_times": ["structure search with the learned potential PET-MAD (85 atoms): 413 s on 16 vCPUs (Intel Xeon).", "r²SCAN relaxation in our DFT code (85 atoms): 1,014 s on 16 vCPUs (Intel Xeon).", "r²SCAN relaxation of a contact's cell in our DFT code (85 atoms): 214 s on 32 vCPUs (AMD EPYC).", "r²SCAN single point of a contact's cell in our DFT code (85 atoms): 86 s on 60 vCPUs (AMD EPYC).", "r²SCAN single point of the bulk semiconductor in our DFT code (4 atoms): 5 s on 16 vCPUs (Intel Xeon).", "r²SCAN single points of the bulk references in our DFT code, 3 runs (2 to 8 atoms): 5 to 81 s each on 8 vCPUs (AMD EPYC, Intel Xeon).", "r²SCAN single points of the bulk references in our DFT code, 3 runs (1 to 2 atoms): 3 to 7 s each on 16 vCPUs (AMD EPYC).", "r²SCAN relaxation of the bulk contact, strained and unstrained, in our DFT code (8 atoms): 180 s on 4 vCPUs (Intel Xeon)."]}